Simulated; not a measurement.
{"formula": "C10H24BrN2NaO5", "space_group": "C2", "property": "Seebeck coefficient against doping and temperature", "of": {"carriers": "holes"}, "method": {"name": "Boltzmann equation at a constant relaxation time, on HSE06's bands with spin–orbit coupling, as our own script fitted them to its levels and r²SCAN's", "program": "The DFT code and BoltzTraP2 26.3.1", "known_error": "In our only tests with gaps over 1 eV in r²SCAN, on three oxides and TiCoSb, whose gaps reach 2.2 eV, it fell short of all 14 measured coefficients, typically by a third. Our checks add no k-points between the lines that a note describes, so a value can occasionally be off by several times what they show, above all where many bands cross near an edge, as in a supercell."}, "notes": ["Each mass is that of one parabolic band with as many holes and the same conductivity or Seebeck coefficient.", "While one sign of carrier conducts, the coefficient depends on how the relaxation time changes with energy, and not on its length. The second set of values has scattering in proportion to the density of states, which in doped crystals missed measurements by more, nearly always falling short, and sometimes had the wrong sign.", "Doping only moves the Fermi level in the static crystal's bands, which is crude at 10²¹ per cm³. Phonon drag and polarons are left out, and whether the crystal can be so doped or so heated isn't calculated.", "The remaining notes are on the crystal's structure and ground state.", "The gap in r²SCAN+rVV10 is typically 20 to 30% too narrow, by our tests."], "caution": "Some of these results are doubtful; see the notes after them.", "structure": {"cell": {"a": 8.939, "b": 6.441, "c": 12.957, "beta": 104.75}, "sites": [["Na", "2a", 0, 0.0001, 0], ["C", "4c", 0.0826, 0.5277, 0.3559], ["C", "4c", 0.0776, 0.7439, 0.7795], ["C", "4c", 0.115, 0.3606, 0.7835], ["C", "4c", 0.1886, 0.5663, 0.6459], ["C", "4c", 0.226, 0.7986, 0.8641], ["O", "2a", 0, 0.6392, 0], ["O", "4c", 0.1549, 0.1922, 0.1282], ["O", "4c", 0.2119, 0.9559, 0.9181], ["N", "4c", 0.0776, 0.5498, 0.7147], ["H", "4c", -0.0138, 0.7247, 0.8205], ["H", "4c", 0.0339, 0.3483, 0.833], ["H", "4c", 0.0477, 0.871, 0.7219], ["H", "4c", 0.092, 0.5506, 0.0206], ["H", "4c", 0.1025, 0.2277, 0.73], ["H", "4c", 0.0858, 0.3892, 0.4048], ["H", "4c", 0.1092, 0.6662, 0.4054], ["H", "4c", 0.1627, 0.5126, 0.3056], ["H", "4c", 0.1776, 0.4252, 0.5982], ["H", "4c", 0.1572, 0.7022, 0.5948], ["H", "4c", 0.2325, 0.3742, 0.8324], ["H", "4c", 0.1957, 0.0818, 0.3022], ["Br", "2b", 0, 0.046, 0.5]], "relaxed_in": "r²SCAN+rVV10", "starting_structure": "a measured one from the Crystallography Open Database"}, "values": {"net_doping_per_cm3": [1e+18, 1e+19, 1e+20, 1e+21], "seebeck_coefficient_microvolt_per_K": {"300 K": [769, 571, 372, 167], "600 K": [792, 594, 395, 191], "900 K": [804, 605, 406, 203]}, "seebeck_coefficient_with_scattering_by_density_of_states_microvolt_per_K": {"300 K": [779, 581, 382, 181], "600 K": [806, 608, 409, 206], "900 K": [827, 629, 430, 229]}, "seebeck_coefficient_by_axis_microvolt_per_K": {"best conducting": {"300 K": [766, 567, 368, 163], "600 K": [789, 591, 392, 188], "900 K": [798, 599, 400, 196]}, "second": {"300 K": [799, 601, 402, 200], "600 K": [812, 614, 415, 211], "900 K": [823, 624, 425, 223]}, "third": {"300 K": [null, null, null, null], "600 K": [null, null, null, null], "900 K": [null, null, null, null]}}, "conductivity_over_relaxation_time_1e18_per_ohm_m_s": {"300 K": [0.00068, 0.0068, 0.067, 0.58], "600 K": [0.00035, 0.0035, 0.035, 0.31], "900 K": [0.00024, 0.0024, 0.024, 0.22]}, "conductivity_over_relaxation_time_by_axis_1e18_per_ohm_m_s": {"best conducting": {"300 K": [0.0018, 0.018, 0.18, 1.6], "600 K": [0.00093, 0.0092, 0.091, 0.82], "900 K": [0.00062, 0.0062, 0.061, 0.56]}, "second": {"300 K": [0.00017, 0.0017, 0.017, 0.16], "600 K": [0.00011, 0.0011, 0.011, 0.1], "900 K": [7.9e-05, 0.00079, 0.0079, 0.074]}, "third": {"300 K": [null, null, null, null], "600 K": [null, null, null, null], "900 K": [null, null, null, null]}}, "fermi_level_below_the_valence_band_top_eV": {"300 K": [-0.2, -0.15, -0.09, -0.02], "600 K": [-0.44, -0.32, -0.2, -0.07], "900 K": [-0.68, -0.5, -0.32, -0.13]}, "conductivity_mass_in_electron_masses": {"300 K": [42, 42, 42, 48], "600 K": [80, 81, 81, 90], "900 K": [120, 120, 120, 130]}, "seebeck_mass_in_electron_masses": {"300 K": [8.5, 8.4, 8.3, 7.2], "600 K": [5.1, 5.1, 5.0, 4.4], "900 K": [3.7, 3.7, 3.6, 3.3]}, "highest_power_factor_over_relaxation_time_1e10_W_per_m_K2_s": {"300 K": 1.7, "600 K": 1.1, "900 K": 0.89}, "doping_at_that_power_factor_per_cm3": {"300 K": 7e+20, "600 K": 9e+20, "900 K": 1e+21}, "seebeck_coefficient_at_that_power_factor_microvolt_per_K": {"300 K": 199, "600 K": 205, "900 K": 203}, "gap_of_these_bands_eV": 6.33}, "ground_state": {"method": "r²SCAN+rVV10", "program": "dft", "energy_above_hull_meV_per_atom": 121, "magnetic_order": "none"}, "notes_on_the_results": {"notes": ["The holes are so heavy that they may hop rather than move in bands, which the calculation assumes.", "The bands are r²SCAN's, corrected by a fit to HSE06's own levels at 60 k-points. Near the edges the fit misses a point that is left out of it by about 19 meV, on average.", "The bands have a gap of 6.33 eV, against a gap of 5.46 eV in r²SCAN with spin–orbit coupling.", "The sums count the calculated bands' states within 1.2 eV of the band edges, with BoltzTraP2's limit on the Fermi function's argument (fd._FD_XMAX) set to 60. For the second set, our script finds the mean squared velocity at each energy in bins of 0.005 meV, on up to eight randomly shifted k-meshes.", "BoltzTraP2 interpolated the bands from 328 k-points that symmetry leaves distinct, and misses further points near the edges by about 1 meV. The crystal's lattice planes lie up to 12.5 Å apart, so each k-point near a band edge was put on a line of 16 across the zone, at right angles to those planes. As a check, the sums were repeated with lines of half as many, and with a Fourier series that is smoother from one line to the next, each time with other random shifts. That changes the given tables of Seebeck coefficients and conductivities by 5% or less, with a coefficient's size taken as at least 86 μV/K and at most 500. Any that it changes by over 5%, or doesn't give, is null, as is an axis's coefficient wherever its conductivity is. So is any mass or power factor that rests on one, or itself changes by over 10%, or whose best doping isn't settled. The values along an axis are null wherever it conducts under 2% as well as the best, since the fit's errors of a few meV can exceed the bands' own dispersion along it.", "The values without an axis are for grains of all orientations side by side. In so low a symmetry the axes are the conductivity's principal ones, which are found anew at each doping and temperature. It can conduct under 5% as well along the third as it does at best, so the coefficient there is of little use.", "The highest power factor is sought among the dopings of 10¹⁷ to 10²¹ per cm³ that give the coefficient the carriers' own sign, and leave the Fermi level within 0.5 eV of the gap. At 900 K it is still rising at one of those limits.", "The remaining notes are on the crystal's structure and ground state.", "Its volume ends 6% smaller than in the measured structure from which it began. The calculation leaves out thermal and zero-point expansion."]}, "run_times": {"this_property": ["r²SCAN single point (43 atoms, 30 k-points): 16 s on 4 vCPUs (AMD EPYC).", "r²SCAN single point (43 atoms, 120 k-points): 12 s on 16 vCPUs (AMD EPYC).", "r²SCAN single point with band energies, 2 runs (43 atoms, 30 k-points): 11 s (bands at 20 k-points) and 20 s (bands at 73 k-points) on 16 vCPUs (AMD EPYC).", "r²SCAN+SOC single point with band energies, 4 runs (43 atoms, 30 k-points): from 33 s (bands at 29 k-points) to 1.9 min (bands at 85 k-points) on 16 vCPUs (Intel Xeon), summing to 4.7 min.", "Gaussian-process model of a hybrid's correction to the bands, 5 runs: 1 to 3 s each on 4 vCPUs (Intel Xeon), summing to 12 s.", "HSE06+SOC single point with band energies, 4 runs (43 atoms, 15 k-points, light settings): from 3.1 min to 6.6 min (both of those: bands at 12 k-points) on 16 vCPUs, summing to 18 min.", "r²SCAN+SOC single point with band energies, 3 runs (43 atoms, 30 k-points): from 96 s to 2.2 min (both of those: bands at 97 k-points) on 16 vCPUs (Intel Xeon), summing to 6.0 min.", "BoltzTraP2, band interpolation and Boltzmann transport, 3 runs (43 atoms, 26 bands): from 23 s (168 irreducible k-points) to 28 s (328 irreducible k-points) on 4 vCPUs (AMD EPYC), summing to 78 s.", "Together these used 8.0 vCPU-hours."]}}